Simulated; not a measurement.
{"formula": "K2Mo4O13", "space_group": "P-1", "property": "orbital make-up of the electronic states", "method": {"name": "r²SCAN, with Löwdin's projections of the states", "program": "our DFT code", "known_error": "In our tests on 61 crystals, our DFT code and VASP agreed within 0.05 eV on a centre and 1 point on a share nine times in ten, but another choice of orbitals often changes a share by 10 to 60% of itself, and typically moves a centre by 0.1 eV, or by 0.3 for an early metal's d and 0.7 for a metal's p."}, "notes": ["Our DFT code projects the states on free atoms' orbitals, made orthogonal by Löwdin's method, and our own script averages over energy, so counts and shares are approximate.", "A shell's centre is the mean energy of the middle 80% of its filled states, over all its element's atoms, and its marks are the means around their 10% and 90% points. Its count includes its share of the bonds, so a formally empty shell has one too.", "What a shell has below the lowest energy that is counted, as in the 2s bands of N, O and F, is left out, so its count can be short.", "Energies are from the valence-band top, and states are counted down to −12 eV, or −17 for K 3p. A shell may have gaps between its marks, so its centre is a mean and needn't be a level. Weight in a distant band can pull a mark far out, and the centre too.", "The shares of the highest filled and the lowest empty state are means over any states that are degenerate with them. Those within 0.3 eV can differ, since a flatter band nearby can outweigh that state.", "The rest of the states lies in shells that aren't named, such as most elements' outer s, or in no orbital, as between the atoms. Most metals' empty p shells aren't projected on, so their neighbours' counts and shares take in part of that weight.", "The remaining notes are on the crystal's structure and ground state.", "A real form can lie above another if it is made at high pressure or temperature. DFT can also misrank two forms, as r²SCAN puts rutile above anatase, and hcp Co above bcc.", "In a wide-gap oxide of Ti, V, Nb, Ta, Mo or W, the gap in r²SCAN is typically 0 to 15% below the measured edge of absorption, by our tests."], "structure": {"cell": {"a": 8.047, "b": 8.357, "c": 10.098, "alpha": 107.21, "beta": 103.46, "gamma": 109.44}, "sites": [["K", "2i", 0.1902, 0.2394, 0.3116], ["K", "2i", 0.2438, 0.7845, 0.4326], ["Mo", "2i", 0.2761, 0.6058, 0.727], ["Mo", "2i", 0.2733, 0.2008, 0.707], ["Mo", "2i", 0.3125, 0.5048, 0.0501], ["Mo", "2i", 0.3281, 0.9084, 0.0614], ["O", "2i", 0.0875, 0.6445, 0.6546], ["O", "2i", 0.0965, 0.9833, 0.6436], ["O", "2i", 0.1405, 0.3463, 0.6622], ["O", "2i", 0.1536, 0.941, 0.9589], ["O", "2i", 0.1803, 0.2837, 0.9075], ["O", "2i", 0.2122, 0.6355, 0.9439], ["O", "2i", 0.2153, 0.511, 0.1836], ["O", "2i", 0.2957, 0.9435, 0.2279], ["O", "2i", 0.3677, 0.1869, 0.5692], ["O", "2i", 0.3972, 0.6178, 0.6083], ["O", "2i", 0.4507, 0.8631, 0.8811], ["O", "2i", 0.4641, 0.515, 0.8643], ["O", "2i", 0.4754, 0.2143, 0.8546]], "relaxed_in": "r²SCAN", "starting_structure": "a measured one from the Crystallography Open Database"}, "values": {"filled_shells": {"K 3p": {"electrons_per_atom": 6.0, "centre_eV": -10.61, "lower_mark_eV": -10.8, "upper_mark_eV": -10.4}, "Mo 4d": {"electrons_per_atom": 3.4, "centre_eV": -3.62, "lower_mark_eV": -5.1, "upper_mark_eV": -2.2}, "O 2p": {"electrons_per_atom": 4.7, "centre_eV": -1.97, "lower_mark_eV": -4.5, "upper_mark_eV": -0.3}}, "shares_within_0.3_eV_of_the_valence_band_top_percent": {"O 2p": 98, "Mo 4d": 1, "the rest": 2}, "shares_within_0.3_eV_of_the_conduction_band_bottom_percent": {"Mo 4d": 63, "O 2p": 31, "the rest": 5}, "shares_of_the_highest_filled_state_percent": {"O 2p": 98, "Mo 4d": 1, "the rest": 1}, "shares_of_the_lowest_empty_state_percent": {"Mo 4d": 64, "O 2p": 30, "the rest": 6}}, "ground_state": {"method": "r²SCAN", "program": "our DFT code", "energy_above_hull_meV_per_atom": 15, "magnetic_order": "none"}, "notes_on_the_results": {"notes": ["The highest energy at which K 3p holds most of the states is −10.38 eV, and the next band begins 4.85 eV above that.", "The remaining notes are on the crystal's structure and ground state.", "The crystal lies 15 meV per atom above another structure of this formula, one from the Materials Project in space group Pbca."]}, "run_times": {"this_property": ["Our DFT code, r²SCAN single point with density of states (38 atoms, 48 k-points, 448-point k-mesh for the density of states): 3.2 min on 16 vCPUs (AMD EPYC)."]}}